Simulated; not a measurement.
{"formula": "Li2B2Se5", "space_group": "C2/c", "property": "effective masses", "method": {"name": "r²SCAN without spin–orbit coupling or phonons, as the bare bands' conductivity masses, averaged over each edge's carriers at 300 K", "program": "The DFT code and BoltzTraP2 26.3.1", "known_error": "In our tests against HSE06 with spin–orbit coupling, r²SCAN's mean masses were 8% off for the electrons of 12 semiconductors and 13% off for the holes of nine, which were mostly too light."}, "notes": ["A carrier's mass is the harmonic mean over directions.", "The distance to the next band is the least at one k-point, among the states within 0.1 eV of the edge.", "Coordinates of k are in the reciprocal axes of the conventional cell.", "The remaining notes are on the crystal's structure and ground state.", "The gap in r²SCAN is typically 20 to 30% too narrow, by our tests."], "structure": {"cell": {"a": 10.71, "b": 5.333, "c": 12.472, "beta": 109.99}, "sites": [["Li", "8f", 0.1237, 0.0207, 0.4323], ["B", "8f", 0.141, 0.4475, 0.7077], ["Se", "4e", 0, 0.7543, 0.25], ["Se", "8f", 0.0655, 0.3384, 0.061], ["Se", "8f", 0.245, 0.3195, 0.3391]], "relaxed_in": "r²SCAN", "starting_structure": "a measured one from the Crystallography Open Database"}, "values": {"electron_mass_mₑ": 0.82, "electron_masses_by_direction_mₑ": {"at 15° from the normal to the ab plane": 0.51, "along b": 0.76, "at 15° from a": 2.6}, "electron_density_of_states_mass_mₑ": 1.0, "effective_density_of_conduction_states_at_300_K_per_cm3": 2.6e+19, "conduction_bottom_at": "zone-boundary point k = (1, 0, 0)", "distance_to_the_next_conduction_band_eV": 0.34, "hole_mass_mₑ": 0.99, "hole_masses_by_direction_mₑ": {"along b": 0.7, "at 7° from [101]": 0.91, "at 16° from [10−1]": 2.0}, "hole_density_of_states_mass_mₑ": 1.1, "effective_density_of_valence_states_at_300_K_per_cm3": 2.8e+19, "valence_top_at": "Γ", "distance_to_the_next_valence_band_eV": 0.26}, "ground_state": {"method": "r²SCAN", "program": "dft", "energy_above_hull_meV_per_atom": 0, "magnetic_order": "none"}, "run_times": {"this_property": ["r²SCAN single point with band energies, 5 runs (18 atoms, 36 k-points): from 9 s (bands at 53 k-points) to 26 s (bands at 320 k-points) on 16 vCPUs (AMD EPYC), summing to 1.8 min.", "r²SCAN single point with band energies (18 atoms, 36 k-points, bands at 5 k-points): 12 s on 4 vCPUs (AMD EPYC).", "BoltzTraP2, band interpolation and Boltzmann transport (18 atoms, 5 bands, 575 irreducible k-points): 29 s on 4 vCPUs (AMD EPYC).", "Together these used 31 vCPU-minutes."]}}